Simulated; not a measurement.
{"formula": "Ti4CoGa3", "space_group": "Pmm2", "property": "plasma frequency and Fermi velocity", "method": {"name": "r²SCAN", "program": "The DFT code and BoltzTraP2 26.3.1", "known_error": "In our tests on 28 metals, its plasma frequencies missed the measured ones by 13% in the median and were mostly too high, most of all in the magnets Fe and FeSn, at 1.7 and 2.6 times the measured."}, "notes": ["BoltzTraP2 interpolated the bands from 1080 irreducible k-points. The sums over the Fermi surface are at 300 K, without spin–orbit coupling. The plasma frequency is Drude's, unscreened. All electrons are taken to have one mean free path λ, which isn't calculated. Correlations that make electrons heavier are left out.", "These are the figures of the magnetic order that is given, and can change much with that order.", "The remaining notes are on the crystal's structure and ground state.", "r²SCAN puts the magnetic metals Cr, Fe and Co too low in energy beside many of their compounds, so one that has been made can seem unstable, most of all where that element is among its competing phases.", "r²SCAN can give a metal moments that are too large, or that the real one lacks, and can choose the wrong order."], "caution": "The crystal's structure or ground state is in some doubt; see the notes after the results.", "structure": {"cell": {"a": 3.088, "b": 4.012, "c": 9.909}, "sites": [["Ti", "1a", 0, 0, 0], ["Ti", "1b", 0, 0.5, 0.3409], ["Ti", "1c", 0.5, 0, 0.5278], ["Ti", "1d", 0.5, 0.5, 0.8227], ["Co", "1a", 0, 0, 0.7654], ["Ga", "1b", 0, 0.5, 0.605], ["Ga", "1c", 0.5, 0, 0.2548], ["Ga", "1d", 0.5, 0.5, 0.0959]], "relaxed_in": "r²SCAN", "starting_structure": "a calculated one from the Alexandria database"}, "values": {"plasma_frequency_eV": 2.8, "rms_fermi_velocity_1e5_m_per_s": 2.61, "resistivity_times_mean_free_path_1e-16_ohm_m2": 18.5, "lowest_plasma_frequency_eV": 1.04, "highest_plasma_frequency_eV": 4.3, "resistivity_times_mean_free_path_along_best_axis_1e-16_ohm_m2": 8.69, "resistivity_times_mean_free_path_along_worst_axis_1e-16_ohm_m2": 105}, "ground_state": {"method": "r²SCAN", "program": "dft", "energy_above_hull_meV_per_atom": 91, "magnetic_order": "antiferromagnetic", "kind_of_order_is_decided_in_this_method": false}, "notes_on_the_results": {"notes": ["The plasma frequency is 4.30 eV along a, 1.97 along b and 1.04 along c, with a root mean square of 2.80. On their own k-mesh, these sums have 0.68 states per eV and atom at the Fermi level.", "The resistivity times λ is 8.69 × 10⁻¹⁶ Ω m² along a, 26.8 along b and 105 along c, with a harmonic mean of 18.5.", "The remaining notes are on the crystal's structure and ground state.", "The magnetic order is undecided, since the lowest states are too close to rank with confidence."]}, "run_times": {"this_property": ["r²SCAN single point with band energies, 8 runs (16 atoms, 360 k-points, spin-polarised): from 91 s to 3.6 min (both of those: bands at 540 k-points) on 16 vCPUs, summing to 23 min.", "BoltzTraP2, band interpolation and Boltzmann transport, 4 runs (16 atoms): from 4 s (22 bands, 75 irreducible k-points) to 12 s (24 bands, 1,080 irreducible k-points) on 4 vCPUs (AMD EPYC), summing to 27 s.", "Together these used 6.2 vCPU-hours."]}}